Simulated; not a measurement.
{"material": "amorphous Al₀.₈La₀.₂O₁.₅ on monolayer WSe₂", "family": "amorphous insulators on monolayer channels", "design": {"channel": "WSe2", "host": "Al", "guest": "La", "share": 0.2, "nitrogen": 0}, "what": "one periodic stack of amorphous Al₀.₈La₀.₂O₁.₅ and monolayer WSe₂, with two interfaces", "formula": "Al43La11W12H8O85Se24", "method": "A stack is periodic, with one perfect trigonal prismatic sheet of 12 formula units between the two faces of a film of the insulator. The film was melted and quenched alone by the learned potential PET-MAD, with every mass set to 25 u, and four hydrogens on each face, which extra anions balance (two H₂O in an oxide). Restraints kept it within 21 Å, the anions apart, and each hydrogen on an anion near its face. That potential, with D3's dispersion, laid the sheet on the film and set the stack's height. Then r²SCAN+rVV10 relaxed its atoms for up to about eight steps at Γ, and r²SCAN at one other k-point lined up the sheet and the film's middle by the potentials at their atoms. The insulator's edges are medians over 6 cells of the glass alone, which PET-MAD quenched and r²SCAN relaxed. They are from PBE0 with 1/ε∞ of exact exchange, in one snapshot of PET-MAD's zero-point and 300 K vibrations. The sheet is cut from the 2H crystal, as r²SCAN+rVV10 relaxes that. Its edges are the free sheet's in HSE06, each moved as spin–orbit coupling moves r²SCAN's. The code is our DFT code, but for the crystal, the spin–orbit shifts and the glass's ε∞, which are VASP's.", "check_against_measurements": {"summary": "This method failed its check, against 20 barriers for holes by photoemission on MoS₂ and WS₂ of one or more layers. A change of insulator was 1.31 eV off (root mean square), where 0.5 was allowed and predicting no change gives 1.28. The values were 1.0 eV off, and the worst, one each of TiO₂ and ZnO, 2.5 eV. Three changes of channel on silica were 0.95 eV off, against 0.57. Six conduction edges by internal photoemission were from 0.4 eV too low to 1.4 eV too high. These figures are from before hydrogen was tethered to the anions in the melt. The channel's gap, which the barrier for electrons subtracts, is unchecked, as are the density, the permittivity and the bonds.", "properties": {}}, "caveats": ["The barriers rest on the dipoles of the film's faces, which the potential and the assumed amount of hydrogen set, and the standard errors leave that out. The potential feels no long-range field, and nothing keeps a film unpolarised. So a stack's barriers are for the film's middle, between faces whose own can differ by 2 eV. An insulator that is grown on a sheet may meet it quite differently, and its screening of the sheet's gap isn't included.", "A stack has a gap if r²SCAN gives it over 0.3 eV at its one k-point. The others are averaged in, and the mean is unsound if they are the majority.", "By our own rule, a cell is partly crystallised if its cations' strongest Bragg peak is over half a perfect crystal's. Glassy ones have 0.15 to 0.4 of it, and some lie between.", "The hybrid's gaps of these glasses can miss those of real films by about 2 eV either way. Silica's is 9.9 eV against a measured 8.9 (Afanas'ev and Stesmans, 2000).", "The quick quench leaves defects in some films, such as molecules of water, or silicon with under four anions."], "this_stack": {"electron_barrier_ev": 2.022, "hole_barrier_ev": 2.94, "r2scan_gap_at_one_k_point_ev": 2.244}, "mean_of_all_stacks": {"electron_barrier_ev": 1.882, "hole_barrier_ev": 3.079, "percent_with_a_gap": 100.0}, "partly_crystallised": false, "strongest_bragg_peak_of_the_cations": 0.14, "closest_pair_across_without_hydrogen": {"atoms": "Se–O", "angstrom": 2.89}, "hydrogens_on_no_anion": 0, "oxygens_with_two_or_more_hydrogens": 0, "quench_ps": 14.7, "structure_from_learned_potential": {"lattice_angstrom": [[11.424, 0.0, 0.0], [-5.712, 9.894, 0.0], [0.0, 0.0, 26.856]], "sites_fractional": [["W", 0.1435, 0.6489, 0.0605], ["Se", 0.8111, 0.3146, 0.9991], ["Se", 0.8097, 0.3157, 0.1231], ["W", 0.3105, 0.9821, 0.061], ["Se", 0.9765, 0.6484, 0.9986], ["Se", 0.974, 0.6473, 0.1208], ["W", 0.1438, 0.1484, 0.0617], ["Se", 0.8098, 0.8156, 0.9991], ["Se", 0.8107, 0.8151, 0.1233], ["W", 0.3112, 0.4815, 0.0609], ["Se", 0.9779, 0.1486, 0.9995], ["Se", 0.977, 0.1485, 0.1235], ["W", 0.4789, 0.8157, 0.0606], ["Se", 0.1425, 0.4801, 0.9998], ["Se", 0.1439, 0.4825, 0.1218], ["W", 0.4767, 0.3155, 0.0611], ["Se", 0.1443, 0.983, 0.9992], ["Se", 0.1435, 0.9801, 0.1233], ["W", 0.6437, 0.6485, 0.0613], ["Se", 0.3097, 0.3144, 0.9992], ["Se", 0.3107, 0.3156, 0.1233], ["W", 0.8108, 0.9821, 0.0614], ["Se", 0.4779, 0.648, 0.9991], ["Se", 0.4768, 0.6492, 0.1231], ["W", 0.6445, 0.1491, 0.0611], ["Se", 0.3113, 0.8154, 0.9988], ["Se", 0.3123, 0.8156, 0.1219], ["W", 0.8082, 0.4803, 0.0603], ["Se", 0.4771, 0.1489, 0.9994], ["Se", 0.4771, 0.1484, 0.1229], ["W", 0.9764, 0.8159, 0.0605], ["Se", 0.6424, 0.4816, 0.9988], ["Se", 0.6433, 0.4813, 0.1229], ["W", 0.9758, 0.314, 0.0615], ["Se", 0.6454, 0.983, 0.999], ["Se", 0.6435, 0.9821, 0.1229], ["Al", 0.6126, 0.7235, 0.4263], ["Al", 0.6541, 0.2284, 0.8378], ["O", 0.2077, 0.8088, 0.6758], ["O", 0.8722, 0.5835, 0.7503], ["O", 0.8136, 0.7393, 0.584], ["O", 0.7768, 0.92, 0.4303], ["Al", 0.9975, 0.5426, 0.345], ["O", 0.5796, 0.719, 0.4906], ["O", 0.31, 0.5782, 0.3282], ["O", 0.5205, 0.2589, 0.8259], ["Al", 0.4799, 0.5584, 0.5148], ["O", 0.0485, 0.4289, 0.4865], ["O", 0.0012, 0.8887, 0.4817], ["O", 0.3414, 0.8224, 0.3724], ["La", 0.6084, 0.5631, 0.6402], ["O", 0.4612, 0.1789, 0.5017], ["La", 0.812, 0.8967, 0.521], ["Al", 0.0949, 0.5899, 0.4584], ["Al", 0.9564, 0.5092, 0.7809], ["O", 0.193, 0.3942, 0.7199], ["O", 0.0254, 0.5286, 0.6602], ["La", 0.7146, 0.0487, 0.6346], ["Al", 0.1409, 0.1744, 0.5778], ["Al", 0.8665, 0.6194, 0.5629], ["Al", 0.0537, 0.693, 0.6534], ["O", 0.6826, 0.9465, 0.7329], ["O", 0.3184, 0.4247, 0.4963], ["Al", 0.9976, 0.252, 0.372], ["O", 0.1757, 0.3045, 0.2945], ["Al", 0.7061, 0.3106, 0.5997], ["O", 0.2099, 0.2567, 0.6354], ["O", 0.7255, 0.6509, 0.4263], ["O", 0.9676, 0.0963, 0.3443], ["O", 0.8429, 0.2103, 0.3984], ["O", 0.4578, 0.5759, 0.4051], ["O", 0.0839, 0.2889, 0.5624], ["Al", 0.3133, 0.2048, 0.6613], ["O", 0.5783, 0.4246, 0.3254], ["O", 0.8373, 0.5059, 0.3299], ["Al", 0.2234, 0.0236, 0.2984], ["O", 0.6738, 0.347, 0.4356], ["O", 0.2159, 0.1213, 0.8127], ["O", 0.1458, 0.324, 0.4068], ["La", 0.9293, 0.8542, 0.3972], ["Al", 0.4923, 0.7636, 0.5882], ["La", 0.3367, 0.7757, 0.2608], ["O", 0.0182, 0.4001, 0.3347], ["O", 0.9358, 0.3661, 0.7463], ["O", 0.7733, 0.5969, 0.2443], ["O", 0.7961, 0.7445, 0.3233], ["La", 0.5632, 0.2702, 0.7348], ["O", 0.1211, 0.6795, 0.3125], ["O", 0.8476, 0.5725, 0.5011], ["O", 0.3098, 0.1477, 0.3412], ["Al", 0.9484, 0.2862, 0.5296], ["Al", 0.3178, 0.099, 0.4025], ["O", 0.6118, 0.0462, 0.4486], ["O", 0.7216, 0.7404, 0.721], ["Al", 0.3716, 0.6688, 0.3852], ["O", 0.824, 0.3987, 0.8292], ["Al", 0.1754, 0.7953, 0.3693], ["O", 0.3411, 0.5637, 0.799], ["O", 0.1437, 0.7267, 0.4965], ["O", 0.6732, 0.1872, 0.8974], ["O", 0.9582, 0.262, 0.666], ["La", 0.369, 0.3824, 0.3579], ["O", 0.3575, 0.373, 0.8689], ["Al", 0.0232, 0.2745, 0.7275], ["O", 0.2457, 0.5957, 0.4347], ["Al", 0.5635, 0.76, 0.7111], ["Al", 0.115, 0.0572, 0.7616], ["Al", 0.3052, 0.9782, 0.6829], ["La", 0.707, 0.9187, 0.3069], ["Al", 0.5118, 0.96, 0.3891], ["O", 0.3196, 0.0731, 0.6279], ["O", 0.2839, 0.5824, 0.9005], ["Al", 0.044, 0.1374, 0.2847], ["Al", 0.1979, 0.4299, 0.458], ["O", 0.4732, 0.104, 0.401], ["La", 0.1856, 0.4477, 0.6306], ["La", 0.0125, 0.7807, 0.2539], ["Al", 0.369, 0.2686, 0.8236], ["O", 0.4754, 0.5965, 0.5789], ["O", 0.838, 0.2941, 0.5722], ["O", 0.872, 0.1313, 0.497], ["Al", 0.3904, 0.108, 0.5643], ["O", 0.5598, 0.8048, 0.6488], ["O", 0.0426, 0.6979, 0.5866], ["O", 0.1033, 0.883, 0.3375], ["O", 0.6357, 0.1286, 0.7864], ["Al", 0.2088, 0.7696, 0.5585], ["O", 0.237, 0.0822, 0.7122], ["Al", 0.328, 0.4995, 0.8587], ["Al", 0.1515, 0.8871, 0.4868], ["O", 0.3917, 0.8714, 0.8118], ["O", 0.962, 0.8929, 0.7559], ["Al", 0.3554, 0.4681, 0.7462], ["Al", 0.8987, 0.3739, 0.6815], ["O", 0.016, 0.0038, 0.5823], ["Al", 0.7794, 0.0785, 0.4419], ["O", 0.3195, 0.719, 0.5802], ["Al", 0.1684, 0.4523, 0.2979], ["O", 0.1276, 0.7066, 0.2093], ["O", 0.2909, 0.1997, 0.5476], ["O", 0.8957, 0.1059, 0.2515], ["O", 0.7422, 0.48, 0.5978], ["O", 0.1747, 0.5152, 0.2383], ["O", 0.4806, 0.3373, 0.6666], ["Al", 0.3875, 0.294, 0.4943], ["O", 0.3348, 0.2404, 0.4327], ["Al", 0.7289, 0.5705, 0.3101], ["O", 0.5581, 0.1608, 0.5874], ["O", 0.729, 0.2942, 0.6668], ["Al", 0.8436, 0.9483, 0.7279], ["O", 0.8596, 0.9573, 0.6619], ["O", 0.4622, 0.0328, 0.7127], ["O", 0.6377, 0.9127, 0.5656], ["La", 0.6738, 0.2733, 0.3512], ["Al", 0.8721, 0.7282, 0.7306], ["Al", 0.7045, 0.5078, 0.4637], ["O", 0.6105, 0.0475, 0.3362], ["O", 0.992, 0.1171, 0.7484], ["O", 0.4369, 0.7819, 0.742], ["O", 0.1269, 0.6186, 0.7939], ["Al", 0.5688, 0.1771, 0.458], ["O", 0.2072, 0.9303, 0.4234], ["O", 0.9412, 0.7564, 0.6682], ["Al", 0.5326, 0.9658, 0.7585], ["O", 0.2822, 0.9406, 0.2625], ["O", 0.4596, 0.5779, 0.7002], ["O", 0.551, 0.4538, 0.5001], ["O", 0.0996, 0.0316, 0.2621], ["Al", 0.3009, 0.6994, 0.7848], ["O", 0.5461, 0.8149, 0.3877], ["O", 0.0449, 0.638, 0.4025], ["O", 0.5513, 0.83, 0.2544], ["Al", 0.9241, 0.8744, 0.6259], ["O", 0.2656, 0.9407, 0.5399], ["O", 0.4113, 0.3605, 0.7662], ["H", 0.8951, 0.1091, 0.2156], ["H", 0.7237, 0.5353, 0.2177], ["H", 0.0997, 0.6114, 0.21], ["H", 0.1772, 0.4651, 0.2099], ["H", 0.2306, 0.6217, 0.8903], ["H", 0.3586, 0.9133, 0.8344], ["H", 0.6003, 0.1642, 0.9202], ["H", 0.833, 0.443, 0.8608]]}, "structure_after_r2scan": {"lattice_angstrom": [[11.424, 0.0, 0.0], [-5.712, 9.894, 0.0], [0.0, 0.0, 26.856]], "sites_fractional": [["W", 0.144, 0.5658, 0.0618], ["Se", 0.8115, 0.2311, 0.9993], ["Se", 0.8101, 0.2321, 0.1243], ["W", 0.3098, 0.8988, 0.0626], ["Se", 0.9773, 0.5649, 0.9991], ["Se", 0.9737, 0.5628, 0.1225], ["W", 0.1445, 0.067, 0.0613], ["Se", 0.8101, 0.7321, 0.9993], ["Se", 0.811, 0.7329, 0.1238], ["W", 0.3113, 0.3986, 0.0616], ["Se", 0.977, 0.0661, 0.9993], ["Se", 0.977, 0.0648, 0.1238], ["W", 0.4778, 0.7327, 0.0618], ["Se", 0.1432, 0.398, 0.9999], ["Se", 0.1444, 0.3984, 0.1234], ["W", 0.4764, 0.2325, 0.0619], ["Se", 0.1445, 0.8994, 0.9995], ["Se", 0.1424, 0.9006, 0.1235], ["W", 0.6437, 0.5657, 0.0616], ["Se", 0.311, 0.2328, 0.999], ["Se", 0.3102, 0.2323, 0.1242], ["W", 0.8101, 0.8989, 0.0614], ["Se", 0.4772, 0.566, 0.9993], ["Se", 0.4774, 0.5657, 0.124], ["W", 0.6445, 0.0656, 0.0619], ["Se", 0.3106, 0.7335, 0.0002], ["Se", 0.3117, 0.7323, 0.1242], ["W", 0.8091, 0.3967, 0.0609], ["Se", 0.476, 0.0648, 0.0004], ["Se", 0.4776, 0.066, 0.1244], ["W", 0.977, 0.7323, 0.0614], ["Se", 0.6426, 0.3984, 0.9992], ["Se", 0.6442, 0.399, 0.1237], ["W", 0.9764, 0.2316, 0.062], ["Se", 0.6436, 0.8991, 0.9993], ["Se", 0.6444, 0.8991, 0.1241], ["Al", 0.614, 0.7443, 0.4257], ["Al", 0.6539, 0.249, 0.8386], ["O", 0.2082, 0.83, 0.6759], ["O", 0.8711, 0.6032, 0.7494], ["O", 0.8159, 0.7624, 0.5837], ["O", 0.7796, 0.9428, 0.4296], ["Al", 0.9992, 0.563, 0.3447], ["O", 0.5816, 0.7398, 0.4901], ["O", 0.3101, 0.6008, 0.3265], ["O", 0.5196, 0.2783, 0.8261], ["Al", 0.4806, 0.5795, 0.5143], ["O", 0.0503, 0.4507, 0.4859], ["O", 0.0021, 0.9091, 0.4816], ["O", 0.3428, 0.8429, 0.372], ["La", 0.6072, 0.5835, 0.6397], ["O", 0.4617, 0.1995, 0.5016], ["La", 0.8138, 0.918, 0.5203], ["Al", 0.0981, 0.612, 0.4578], ["Al", 0.9554, 0.5294, 0.7802], ["O", 0.1926, 0.4161, 0.721], ["O", 0.0266, 0.5506, 0.6601], ["La", 0.7111, 0.0693, 0.6348], ["Al", 0.1429, 0.1988, 0.578], ["Al", 0.8675, 0.6415, 0.5629], ["Al", 0.0541, 0.7146, 0.6533], ["O", 0.6818, 0.9663, 0.7332], ["O", 0.3198, 0.4459, 0.4957], ["Al", 0.9987, 0.2739, 0.3714], ["O", 0.1782, 0.3268, 0.2917], ["Al", 0.7074, 0.3331, 0.5992], ["O", 0.213, 0.2801, 0.6358], ["O", 0.7278, 0.6726, 0.4256], ["O", 0.9712, 0.1193, 0.3431], ["O", 0.8452, 0.2322, 0.3982], ["O", 0.4596, 0.5976, 0.4036], ["O", 0.0865, 0.3141, 0.5631], ["Al", 0.3144, 0.2262, 0.662], ["O", 0.5799, 0.4471, 0.3262], ["O", 0.8381, 0.525, 0.3305], ["Al", 0.2287, 0.0466, 0.2973], ["O", 0.6734, 0.3679, 0.436], ["O", 0.2139, 0.1389, 0.813], ["O", 0.1468, 0.3446, 0.4061], ["La", 0.9345, 0.8794, 0.3972], ["Al", 0.4927, 0.7852, 0.588], ["La", 0.3357, 0.7954, 0.2593], ["O", 0.0211, 0.4215, 0.3336], ["O", 0.9351, 0.3864, 0.7461], ["O", 0.7727, 0.6132, 0.2451], ["O", 0.8044, 0.7675, 0.322], ["La", 0.5662, 0.2904, 0.7352], ["O", 0.1203, 0.7009, 0.3115], ["O", 0.8475, 0.5945, 0.5014], ["O", 0.3156, 0.1702, 0.3405], ["Al", 0.9508, 0.3095, 0.5295], ["Al", 0.3193, 0.1204, 0.4022], ["O", 0.6141, 0.067, 0.4489], ["O", 0.7194, 0.7589, 0.7205], ["Al", 0.3731, 0.6906, 0.3841], ["O", 0.8192, 0.4203, 0.8281], ["Al", 0.1773, 0.8167, 0.3687], ["O", 0.3399, 0.583, 0.8003], ["O", 0.1464, 0.7487, 0.4961], ["O", 0.6748, 0.2111, 0.8984], ["O", 0.9595, 0.2832, 0.6661], ["La", 0.3688, 0.4035, 0.3569], ["O", 0.3519, 0.3886, 0.8692], ["Al", 0.0231, 0.2951, 0.7274], ["O", 0.2479, 0.6168, 0.4339], ["Al", 0.5623, 0.78, 0.711], ["Al", 0.1132, 0.0767, 0.7616], ["Al", 0.3051, 0.9991, 0.6831], ["La", 0.7092, 0.9425, 0.307], ["Al", 0.5129, 0.981, 0.3893], ["O", 0.3218, 0.0957, 0.6283], ["O", 0.2459, 0.5715, 0.8999], ["Al", 0.0472, 0.1588, 0.2834], ["Al", 0.1993, 0.451, 0.4573], ["O", 0.4733, 0.1225, 0.4018], ["La", 0.1905, 0.4731, 0.6315], ["La", 0.0099, 0.8019, 0.2555], ["Al", 0.3675, 0.2869, 0.8238], ["O", 0.4748, 0.6177, 0.5787], ["O", 0.8389, 0.3173, 0.5716], ["O", 0.8749, 0.154, 0.4972], ["Al", 0.3914, 0.13, 0.5642], ["O", 0.5559, 0.826, 0.6491], ["O", 0.0429, 0.7188, 0.5864], ["O", 0.1088, 0.9076, 0.337], ["O", 0.6341, 0.1465, 0.7878], ["Al", 0.2094, 0.7909, 0.5582], ["O", 0.235, 0.1014, 0.7122], ["Al", 0.3126, 0.508, 0.8588], ["Al", 0.1533, 0.9089, 0.4866], ["O", 0.3902, 0.8893, 0.8132], ["O", 0.9598, 0.9126, 0.7561], ["Al", 0.3553, 0.4887, 0.7467], ["Al", 0.9001, 0.3951, 0.6808], ["O", 0.0171, 0.028, 0.5826], ["Al", 0.7819, 0.1013, 0.4418], ["O", 0.3199, 0.7405, 0.5804], ["Al", 0.1695, 0.474, 0.2959], ["O", 0.12, 0.7267, 0.207], ["O", 0.2933, 0.2236, 0.548], ["O", 0.8975, 0.1242, 0.2505], ["O", 0.744, 0.5031, 0.5985], ["O", 0.1702, 0.535, 0.2361], ["O", 0.4822, 0.3585, 0.668], ["Al", 0.3888, 0.3151, 0.4938], ["O", 0.3362, 0.2618, 0.4321], ["Al", 0.7317, 0.5915, 0.3111], ["O", 0.559, 0.1826, 0.5877], ["O", 0.7301, 0.3153, 0.6664], ["Al", 0.843, 0.9691, 0.7278], ["O", 0.8582, 0.9775, 0.662], ["O", 0.4619, 0.0525, 0.7134], ["O", 0.6396, 0.9338, 0.5661], ["La", 0.6685, 0.2943, 0.3508], ["Al", 0.871, 0.7484, 0.7301], ["Al", 0.7056, 0.5295, 0.4634], ["O", 0.6117, 0.0695, 0.3363], ["O", 0.9918, 0.1377, 0.7484], ["O", 0.4366, 0.8009, 0.7431], ["O", 0.1257, 0.6382, 0.7939], ["Al", 0.5705, 0.1975, 0.4584], ["O", 0.2075, 0.9517, 0.423], ["O", 0.9424, 0.7791, 0.668], ["Al", 0.5317, 0.9848, 0.7593], ["O", 0.2903, 0.9647, 0.2625], ["O", 0.4569, 0.5978, 0.6999], ["O", 0.5521, 0.4751, 0.5001], ["O", 0.1028, 0.0523, 0.2613], ["Al", 0.3001, 0.7187, 0.7857], ["O", 0.5481, 0.8371, 0.3877], ["O", 0.0473, 0.6598, 0.4019], ["O", 0.5514, 0.849, 0.2554], ["Al", 0.9253, 0.8977, 0.6258], ["O", 0.2659, 0.9624, 0.5403], ["O", 0.4095, 0.38, 0.7667], ["H", 0.8929, 0.1299, 0.2149], ["H", 0.7374, 0.5376, 0.2227], ["H", 0.0983, 0.6334, 0.2096], ["H", 0.1723, 0.4804, 0.2091], ["H", 0.1992, 0.6166, 0.8883], ["H", 0.3552, 0.9308, 0.8353], ["H", 0.597, 0.1456, 0.9164], ["H", 0.8196, 0.4738, 0.8561]]}, "definitions": "The barrier for holes is the channel's valence edge less the insulator's, and that for electrons is the insulator's conduction edge less the channel's. By our own rule, the glass's valence edge passes over one filled level for every 20 anions, which in oxides usually puts it 0.2 to 0.7 eV under the highest, and with nitrogen can put it further. Its conduction edge passes over up to as many empty levels that are spread over fewer than ten atoms.", "run_times": ["r²SCAN and HSE06 on the channel in our DFT code, 2 runs (3 to 12 atoms): 24 to 45 s each on 16 vCPUs (AMD EPYC, Intel Xeon).", "melt, quench and vibrations of the glass with PET-MAD, 6 runs (115 atoms): 1,783 to 2,730 s each on 4 vCPUs (AMD EPYC).", "r²SCAN relaxation of the glass in our DFT code, 6 runs (115 atoms): 101 to 402 s each on 16 vCPUs (AMD EPYC, Intel Xeon).", "levels of the glass in our DFT code, once with HSE06 and twice with dielectric-dependent PBE0, 6 runs (115 atoms): 206 to 384 s each on 16 vCPUs (AMD EPYC, Intel Xeon).", "melt and quench of the film with PET-MAD, 16 runs (147 atoms): 1,744 to 4,597 s each on 4 vCPUs (AMD EPYC).", "relaxation of the sheet on the film with PET-MAD and D3, 16 runs (183 atoms): 332 to 1,284 s each on 4 vCPUs (AMD EPYC, Intel Xeon).", "r²SCAN+rVV10 relaxation of the stack in our DFT code, 16 runs (183 atoms): 75 to 188 s each on 16 vCPUs (AMD EPYC, Intel Xeon)."]}